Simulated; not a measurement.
{"fragment": "O2", "formula": "O2", "covered_by": "CO*, 8 in the cell, or 7.8 a nm²", "face": "Ir(111)", "about": "Part of a network of reactions for the thermal atomic layer deposition of Ir on itself. The slab was cut from the crystal at rev-vdW-DF2's lattice (a = 3.859 Å), and is 11.1 Å thick, with its lowest 67% of atoms held. In rev-vdW-DF2's tests of this slab with Cl, CO and an adatom, a finer k-mesh than the energies' moved an energy of adsorption by up to 0.02 eV (1.0%), a wider cell (where the site was the same) by 0.05 eV (2.3%), and more held layers by 0.06 eV (2.9%), where the percentages are of those energies' mean size.", "method": "Plane-wave PAW DFT in our DFT code. rev-vdW-DF2 made the structures and vibrations, from starts that learned potentials proposed, and r²SCAN+rVV10, optB88-vdW and RPBE are single points on those structures. optB88-vdW is close kin to rev-vdW-DF2, so their agreement shows little. RPBE has no dispersion, so it binds large fragments too weakly, to the slab and to each other. A star marks what is adsorbed. Energies are electronic, with no zero-point energy unless they say so. PET-MAD ran with D3 dispersion. The slab is Ir96, with its lowest 64 atoms held, in a cell of 1.03 nm² by 27.5 Å, with a dipole correction. Its k-mesh is 2×2 shifted for structures and 3×3 shifted for energies, which are extrapolated from a Gaussian smearing of 0.2 eV. Each energy had a search for lower electronic states. rev-vdW-DF2's also tested for a magnet, and the other methods have spin only where it found one. In a bond or a structure the slab's atoms are marked (s) and the layer's (l), and z is from the slab's highest atom under the layer alone. Atoms count as bonded within 1.22 times the sum of their covalent radii plus 0.1 Å, and hollows of different stacking aren't told apart. Wavenumbers are with the slab held still, so by the reduced mass the stretch of a bond to one of its atoms is too low, by up to about half where that atom is much the lighter. The layer is held still too, so the stretch of a heavy atom's bond to one of its light atoms can be several times too low. The layer's copies are spectators, and whatever the equation names is added to them. Every structure has that same count, which stay whole on the slab but are arranged anew, and its energy is taken against the layer alone, as its own search arranged it, which needn't be the lowest way. What is added can squeeze the spectators into the rest of a small cell, which can cost more than on a wide face at this coverage. Only a metal atom that is added, bare or in a complex, may bond to spectators, and not if one of its ligands is their like. Any other bond to one counts as another species, and so as another step. Whether such a layer would form, or last at a process's temperature, isn't tested here.", "the_layer_alone_in_rev-vdW-DF2": {"copies_by_their_bonds": {"C to 1 Ir": 8}}, "known_errors": ["Against 9 binding energies of H, O and small molecules on Ru, Rh and Ir, derived from measurements, the mean absolute error was 0.33 eV (29% of the mean size) in rev-vdW-DF2, 0.49 (43%) in r²SCAN+rVV10, 0.33 (29%) in optB88-vdW and 0.29 (25%) in RPBE. In rev-vdW-DF2, all of them were too strong. RPBE's error is mostly that of NH₃ and two alkanes, which it binds too weakly or not at all. In rev-vdW-DF2, 7 differences between them of over 0.2 eV (0.61 on average) were 25% off, and 100% had the right sign. So rev-vdW-DF2 missed our pass mark (0.2 eV and 25%, with differences under 50% off and 85% right in sign). Trends between faces are barely tested. No measured case had a halogen, a precursor or a large ligand, or was on Mo or a compound.", "That check is of clean faces. Among spectators only two values were checked, water's binding among O on Ru and CO's barrier to burning among O on Rh (with 0.44 of a layer, against the measured 0.5), and the mean absolute error was 0.18 eV (20% of the mean size) in rev-vdW-DF2, 0.33 (37%) in r²SCAN+rVV10, 0.18 (21%) in optB88-vdW and 0.27 (30%) in RPBE. These are too few for a pass.", "A lower arrangement may exist. A fragment that is no step's reactant has seldom had such a start.", "Of 161 random states and tops on covered faces, a search twice as long from another seed found one lower by over 0.1 eV for 29 (18%), by 1.12 eV at most, and only a higher one for 25. It found one for 1 of the 2 that had none.", "In 14 random cases with no spin in the narrower cells, VASP's r²SCAN+rVV10 gave the saddles' heights over their two ends within 0.008 eV of this program's on average (1.0% of their mean size), and 0.04 eV at worst."], "search": "The learned potential PET-MAD relaxed 56 starts, and then 32 changes to the lowest. The starts brought the free molecule down onto the layer or into a hole in it, or took its poses from the clean face, so a lower form may lie behind a barrier. Another learned potential relaxed the lowest again. DFT relaxed 5 of the proposed structures.", "reaction": "O2(g) → O2*", "its_energy_eV": {"covered": {"rev-vdW-DF2": -1.31, "r²SCAN+rVV10": -1.3, "optB88-vdW": -1.34, "RPBE": -0.27, "range": "1.07 eV, 101% of their mean size (0.04 eV without RPBE)", "signs": "agree"}, "clean": {"rev-vdW-DF2": -1.59, "r²SCAN+rVV10": -1.55, "optB88-vdW": -1.61, "RPBE": -0.87}}, "rise_from_the_clean_face_eV": {"rev-vdW-DF2": 0.28, "r²SCAN+rVV10": 0.24, "optB88-vdW": 0.27, "RPBE": 0.6, "range": "0.36 eV, 104% of their mean size (0.04 eV without RPBE)", "signs": "agree"}, "in_rev-vdW-DF2": {"bonded": "O to 1 Ir (×2)", "bonded_on_the_clean_face": "O to 1 Ir (×2)", "bonds_to_the_slab_Å": {"O1–Ir(s)": [1.99], "O2–Ir(s)": [1.99]}, "own_bonds_Å": {"O1–O2": 1.42}, "bader_charge_e": -0.72, "bader_charges_e": {"O1": -0.36, "O2": -0.36}, "work_function_eV": {"the_layer_alone": 6.23, "with_it": 6.33}, "wavenumbers_cm-1": "189 239 282 433 567 701", "to_the_nearest_spectators_Å": ["O1–C(l) 2.81", "O2–C(l) 2.92", "O1–C(l) 2.98"], "structure_Å": "O1 0.00 0.00 1.72; O2 0.74 -1.21 1.73; Ir(s) -0.17 0.60 -0.17; Ir(s) 1.14 -1.68 -0.16; C(l) 2.63 0.98 1.78; C(l) -0.38 -3.91 1.80; C(l) -2.97 0.23 1.78"}, "run_times": ["a search for a fragment's layers with the learned potential PET-MAD (136 atoms): 3,047 s on 16 vCPUs (AMD EPYC).", "anneals by molecular dynamics, and relaxations with a learned potential, and not DFT (112 atoms): 83 s on one shared H100.", "relaxations with a learned potential, and not DFT, 2 runs (112 to 114 atoms): 1 to 2 s each on one shared H100.", "rev-vdW-DF2 relaxation of a slab in our DFT code, 10 runs (112 to 114 atoms): 79 to 642 s each on 16 vCPUs (AMD EPYC, Intel Xeon).", "rev-vdW-DF2 single point on a slab in our DFT code, with a search for lower electronic states, 3 runs (112 to 114 atoms): 47 to 702 s each on 16 vCPUs (AMD EPYC).", "a search for a fragment's poses with the learned potential PET-MAD (98 atoms): 191 s on 16 vCPUs (AMD EPYC).", "a search for a fragment's poses among spectators with the learned potential PET-MAD (114 atoms): 336 s on 16 vCPUs (Intel Xeon).", "r²SCAN+rVV10 single point on a slab in our DFT code, with a search for lower electronic states, 2 runs (112 to 114 atoms): 358 to 566 s each on 16 vCPUs (AMD EPYC, Intel Xeon).", "optB88-vdW single point on a slab in our DFT code, with a search for lower electronic states, 2 runs (112 to 114 atoms): 72 to 94 s each on 16 vCPUs (AMD EPYC).", "RPBE single point on a slab in our DFT code, with a search for lower electronic states, 2 runs (112 to 114 atoms): 49 to 130 s each on 16 vCPUs (AMD EPYC, Intel Xeon).", "rev-vdW-DF2 force constants of an adsorbate by finite differences in our DFT code (114 atoms): 344 s on 16 vCPUs (AMD EPYC)."]}